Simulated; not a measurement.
{"formula": "Ba2Ni2Rh", "space_group": "R-3m", "property": "a calculation that gave no result", "of": {"calculation": "magnetocrystalline anisotropy", "settings": {"functional": "r2SCAN", "self-consistent": false}}, "method": {"name": "magnetocrystalline anisotropy, for the crystal as relaxed in r²SCAN+rVV10", "program": "dft"}, "caution": "The crystal's structure or ground state is in some doubt; see the notes after the results.", "structure": {"cell": {"a": 4.243, "c": 27.148}, "sites": [["Ba", "6c", 0, 0, 0.4233], ["Ni", "6c", 0, 0, 0.3218], ["Rh", "3a", 0, 0, 0]], "relaxed_in": "r²SCAN+rVV10", "starting_structure": "a calculated one from the Alexandria database"}, "ground_state": {"method": "r²SCAN+rVV10", "program": "dft", "energy_above_hull_meV_per_atom": 18, "magnetic_order": "ferromagnetic", "kind_of_order_is_decided_in_this_method": false}, "notes_on_the_results": {"notes": ["The anisotropy is not settled, since the spins' response to spin–orbit coupling could not be solved.", "The remaining notes are on the crystal's structure and ground state.", "The magnetic order is undecided, since no order with opposed spins was tried. DFT often gives a metal weak moments that the real one lacks, so this one's may not be real."]}, "run_times": {"this_calculation": ["r²SCAN single point with force-theorem magnetic anisotropy, stopped by an error, 2 runs (5 atoms, 392 k-points, spin-polarised): 30 to 60 s each on 16 vCPUs (AMD EPYC)."]}}